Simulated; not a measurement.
{"film": "amorphous In–Ga oxide (In:Ga = 1:1)", "defect": "an added O₂ molecule", "series": "O₂ molecules in amorphous In–Ga oxide (In:Ga = 1:1), from site to site", "method": "Plane-wave PAW DFT in our DFT code, at the one k-point (¼, ¼, ¼) and at the film's own fixed lattice. r²SCAN found the structures, with the middle of a smooth cutoff at 330 eV in the searches and then at 540 eV. HSE06, DD-PBE0 and HISS are single points at those structures, at 510 eV. DD-PBE0 has 1/ε∞ = 0.275 of exact exchange, by the film's calculated ε∞, and HISS is a double range-separated hybrid. An even number of electrons was relaxed without spin, and then tested for a lower magnetic state in r²SCAN, but not in the hybrids. \"HSE06, relaxed\" is no single point, but has each structure converged again in HSE06. At each charge DFT relaxed starting structures about the site. Where a first round of those gave a form of the wanted sort, with an even number of electrons, a learned potential proposed more. The lowest form of that sort was taken, which needn't be the lowest in the cell. Where hops were searched, it then settled, step by step, into any lower minimum that it reaches with its charge kept, either over less than 0.2 eV or, if that minimum is no hop away, by a way no higher than its lowest hop. The film wasn't annealed about it. The two added O stay bonded: as a molecule at 0, a superoxide at −1 and a peroxide at −2. Unlike other even forms, the molecule was relaxed with spin, as a triplet, and has to keep at least 1.4 of its spin of 2 on its own atoms. Two separate added O may lie lower, and so may the charge −4, as two oxide ions. The first starts lay within about 3.5 Å of the chosen O, and were followed wherever they relaxed to. No dispersion correction was added, which would lower a molecule's energy in the film. Its turning and rattling are treated as harmonic vibrations, which is crude in a wide void. A formation energy has the Fermi level at the same method's conduction edge, counts O from ½O₂ at rest, and has Kumagai and Oba's correction for a charge's images. A level (q/q′) is the Fermi level at which those charges' lowest forms tie. Unless they say otherwise, levels are counted from the same method's conduction edge in the perfect cell, with its atoms at rest, so a positive one is in the band. The valence edge is that cell's highest filled level, and a level under it means that the holes would rather be in the band. Two charges' forms may lie at different places, and what is calculated from both then includes the energy of that move. The edges are from a 2×2×2 mesh through Γ. Electrons that spread over more than a quarter of the atoms are the band's, and give no value. Atoms' charges and spins, lengths and harmonic wavenumbers are r²SCAN's, the last with all but the defect's own atoms held. A free energy adds the ideal gases, those atoms' modes and an O₂'s spin states, less the chosen O's three modes for each O of the film that those atoms include or replace, and no other change in the film's vibrations or edges. To see whether the glass itself had relaxed, each of r²SCAN's forms was undone and relaxed, which can miss a gain. A form one hop away wasn't, and may include one. It's the end of a hop that was recorded, and others may end lower. In, Ga and Zn count as bonded to O, F or N within 2.65, 2.35 and 2.5 Å, and to Cl within 0.35 more. Two anions are bonded within 2.1 Å, or 2.3 with Cl. A metal's count of O leaves out an added O₂. Its bond to O is broken or made if it passes that length by 0.15 Å on both sides. Coordinates are in Å from the middle of the defect's anions, or from the O that has most of a lone hole, as are a form's distances to the chosen site and to other forms. The film's change leaves out any atom that is added or taken out, with its bonds.", "film's_making": "The film is modelled by 8 cubic, periodic and stoichiometric cells of 180 atoms, with no surface and no hydrogen of their own. A learned potential cooled each from a melt, at 10 K/ps from 1,900 to 700 K, at no pressure. r²SCAN relaxed the cells to zero pressure, though a cube keeps a shear stress of about 1 GPa, and aged them: it put a vacancy (neutral, and +2) or a proton at each O, or a hydride beside each metal atom, relaxed, undid that and relaxed again, and kept any form that was over 0.04 eV lower with no O–O or metal–metal bond. A wider search can still find lower ones. A sputtered or ALD film isn't made so, and its structure may differ.", "known_errors": "At 30 sites of ten such defects in three compositions, r²SCAN's search was repeated with up to twice the starts and other random shakes. Of their 55 forms, 51 kept their energy within 0.05 eV. The other four differed by 0.3 to 0.5 eV (20 to 35% of r²SCAN's mean gap), two each way, so a search can miss a lower form. In cells four times as large, relaxed again in r²SCAN at the lower cutoff and with no new search, 55 formation energies moved by 0.13 eV, and 39 levels by 0.12 (root mean squares; both about 9% of that gap). Those of charged added O, of two holes and of two trapped electrons moved by up to 0.5. At the same structures, 16 r²SCAN levels differed in VASP by 0.04 eV, and 47 formation energies by 0.08 (root mean squares; 3 and 6% of that gap). From each method's conduction edge, 27 two-electron levels of added O, and of N, F or Cl in an O's place, lay on average 0.60 eV higher in r²SCAN than in the RPA with G₀W₀'s edge, and 0.42 higher in HSE06 (20 and 14% of G₀W₀'s gap). DD-PBE0's and HISS's differed from the RPA's by 2 and 4% of it (root mean squares).", "lab_check": "No energy or level of this defect in an amorphous film was compared with a measurement, so those and their trends with composition are unchecked. We found no sound measured energy of a peroxide of In, Ga or Zn. In crystals, the enthalpies of making Li₂O₂, SrO₂ and BaO₂ from their metals' oxides and O₂ were compared with measured ones, at 298 K and with r²SCAN's harmonic modes. HSE06's were too high by 0.29 eV for each added O (a root mean square; 49% of their size), which misses our bar of 0.2 eV, DD-PBE0's by 49%, HISS's by 41% and r²SCAN's by 27%. HSE06's changes between metals were off by 17% of the measured changes, within our bar of 50%. HSE06's gap of amorphous InGaZnO₄ is 21% under measured ones, and DD-PBE0's and HISS's are 8 to 9% over.", "cell": {"atoms": "In36 Ga36 O108", "side_Å": 13.21, "film's_density_g/cm³": 6.02}, "site": "cell 2, site 78, an O that was chosen beside its cell's widest void", "cell's_gap_eV": {"r²SCAN": 1.57, "HSE06": 2.59, "DD-PBE0": 3.52, "HISS": 3.54, "HSE06, relaxed": 2.65}, "calculated_static_permittivity_in_the_correction": 12.9, "charges": [{"charge": "0", "starting_structures": "28, of which 4 shared their charge with a band, or had another spin on the molecule", "it_is": "a triplet O₂ molecule", "bonds": ["O–O at 1.208 Å"], "its_anions": [{"atom": "O", "its_metals_(and_how_many_O_each_has)": "none", "Bader_charge_e": -0.07, "spin": 0.9}, {"atom": "O", "its_metals_(and_how_many_O_each_has)": "none", "Bader_charge_e": -0.08, "spin": 0.88}], "from_the_chosen_site_Å": 2.6, "film's_change": {"furthest_move": "O by 0.30 Å"}, "atoms_within_3.5_Å_xyz": "O 0.21 0.43 -0.37; O -0.21 -0.43 0.37; O -1.75 -0.14 -1.95; O 2.44 -0.86 0.61; O 1.23 1.79 1.66; O 0.82 -0.99 -2.47; O -2.65 0.88 0.90; In 1.72 -2.15 -1.07; Ga 2.71 0.94 0.71; Ga 0.40 2.94 0.46; Ga -1.09 1.60 -2.33; In -1.79 0.02 2.54; O -0.63 2.88 -1.06; O 2.57 1.60 -0.98; O -2.17 -1.81 1.52; O 0.05 -0.71 3.15; O 0.22 -3.23 -0.05; In -3.32 -0.99 -0.01; Ga -0.88 -1.47 -3.04", "its_own_atoms'_wavenumbers_cm⁻¹": [1539, 256, 201, 188, 149, 142], "formation_energy_eV": {"r²SCAN": 0.79, "HSE06": 1.27, "DD-PBE0": 1.26, "HISS": 1.23, "HSE06, relaxed": 1.26}, "to_add_for_a_free_energy_eV": {"against": "0.2 bar of O₂", "100 °C": 0.66, "250 °C": 0.91}}, {"charge": "−1", "starting_structures": "14", "it_is": "a superoxide ion", "bonds": ["O–O at 1.312 Å"], "its_anions": [{"atom": "O", "its_metals_(and_how_many_O_each_has)": "Ga at 2.03 Å (4 O), Ga at 2.23 Å (4 O)", "Bader_charge_e": -0.47, "spin": 0.38}, {"atom": "O", "its_metals_(and_how_many_O_each_has)": "In at 2.45 Å (5 O)", "Bader_charge_e": -0.32, "spin": 0.52}], "from_the_chosen_site_Å": 2.87, "film's_change": {"furthest_move": "O by 0.43 Å"}, "its_own_atoms'_wavenumbers_cm⁻¹": [1199, 500, 282, 231, 218, 192], "highest_filled_Kohn–Sham_level,_where_it's_over_the_valence_edge_and_lies_at_the_defect,_from_the_conduction_edge_eV": {"r²SCAN": -0.76, "HSE06": -1.94, "DD-PBE0": -2.9, "HISS": -3.0, "HSE06, relaxed": -1.8}, "formation_energy_eV": {"r²SCAN": 0.48, "HSE06": 0.73, "DD-PBE0": 0.3, "HISS": 0.17, "HSE06, relaxed": 0.68}, "of_which_the_images'_correction_in_r²SCAN_eV": 0.09, "to_add_for_a_free_energy_eV": {"against": "0.2 bar of O₂", "100 °C": 0.72}}, {"charge": "−2", "starting_structures": "58", "it_is": "a peroxide ion", "bonds": ["O–O at 1.454 Å"], "its_anions": [{"atom": "O", "its_metals_(and_how_many_O_each_has)": "Ga at 1.93 Å (5 O), Ga at 1.95 Å (4 O)", "Bader_charge_e": -0.72}, {"atom": "O", "its_metals_(and_how_many_O_each_has)": "Ga at 1.99 Å (4 O), In at 2.33 Å (6 O)", "Bader_charge_e": -0.69}], "from_the_chosen_site_Å": 4.51, "film's_change": {"furthest_move": "O by 1.13 Å", "move_over_0.5_Å": "12 O, 1 Ga and 4 In", "bonds_broken": "7 In–O and 2 Ga–O", "bonds_made": "7 In–O and 2 Ga–O"}, "atoms_within_3.5_Å_xyz": "O 0.05 -0.40 -0.60; O -0.05 0.40 0.60; Ga -1.34 0.46 -1.67; Ga 0.35 -2.30 -0.40; Ga -1.84 0.90 1.32; O -2.53 -0.10 -0.23; O -0.20 1.99 -1.66; In 0.67 2.59 0.26; O 1.93 -1.95 0.73; O -0.99 -2.62 0.96; O -0.61 2.14 2.09; O -1.46 -2.31 -1.73; O 2.13 1.88 1.70; O 1.08 -2.29 -2.20; O 3.39 0.26 -0.64; O 0.62 -1.01 3.29", "its_own_atoms'_wavenumbers_cm⁻¹": [932, 607, 448, 373, 340, 283], "highest_filled_Kohn–Sham_level,_where_it's_over_the_valence_edge_and_lies_at_the_defect,_from_the_conduction_edge_eV": {"r²SCAN": -0.79, "HSE06": -1.88, "DD-PBE0": -2.83, "HISS": -2.89}, "formation_energy_eV": {"r²SCAN": 0.2, "HSE06": 0.22, "DD-PBE0": -0.6, "HISS": -0.7}, "of_which_the_images'_correction_in_r²SCAN_eV": 0.26, "to_add_for_a_free_energy_eV": {"against": "0.2 bar of O₂"}}], "between_the_charges'_forms_in_r²SCAN_Å": {"0 and −1": 0.4, "0 and −2": 6.9, "−1 and −2": 7.2}, "levels_from_the_conduction_edge_eV": {"(0/−2)": {"r²SCAN": -0.3, "HSE06": -0.52, "DD-PBE0": -0.93, "HISS": -0.97}, "(0/−1)": {"r²SCAN": -0.31, "HSE06": -0.54, "DD-PBE0": -0.95, "HISS": -1.06, "HSE06, relaxed": -0.58}, "(−1/−2)": {"r²SCAN": -0.28, "HSE06": -0.5, "DD-PBE0": -0.9, "HISS": -0.87}}, "correlation_energy_U,_the_second_electron's_level_less_the_first's_eV": {"r²SCAN": 0.03, "HSE06": 0.04, "DD-PBE0": 0.05, "HISS": 0.18}, "stablest_of_these_charges_at_the_conduction_edge,_before_any_hop": {"r²SCAN": "−2", "HSE06": "−2", "DD-PBE0": "−2", "HISS": "−2"}, "those_methods_agree_on_it": true, "notes": ["At charge −2, relaxing in HSE06 led to another structure, with a move of 0.7 Å, so that has no value."], "note_on_the_runs": "A run of rough relaxations has up to four, with the time of all and the steps of the longest.", "run_times": ["rough r²SCAN relaxations of a search, in our DFT code, 8 runs (180 to 182 atoms): 43 to 1,904 s each on 8 vCPUs (AMD EPYC, Intel Xeon).", "rough r²SCAN relaxations of a search, in our DFT code, 35 runs (180 to 182 atoms): 115 to 2,633 s each on 4 vCPUs (AMD EPYC, Intel Xeon).", "relaxations with a learned potential, and not DFT, 2 runs (182 atoms): 7 to 8 s each on one shared H100.", "r²SCAN relaxation and single point, in our DFT code (182 atoms): 761 s on 16 vCPUs (Intel Xeon).", "single points in HSE06, DD-PBE0, HISS, with the search for lower states, in our DFT code, 3 runs (182 atoms): 66 to 349 s each on one H100.", "HSE06 relaxation and single point, in our DFT code, 3 runs (182 atoms): 49 to 123 s each on one H100.", "r²SCAN force constants by finite differences, in our DFT code, 4 runs (180 to 182 atoms): 264 to 2,102 s each on 8 vCPUs (AMD EPYC, Intel Xeon).", "r²SCAN relaxation and single point, in our DFT code, 4 runs (180 to 182 atoms): 189 to 781 s each on 8 vCPUs (AMD EPYC, Intel Xeon).", "the molecule O₂ in each method, in our DFT code (2 atoms): 256 s on 8 vCPUs (AMD EPYC).", "single points in HSE06, DD-PBE0, HISS, with the search for lower states, in our DFT code (180 atoms): 56 s on one H200.", "HSE06 relaxation and single point, in our DFT code (180 atoms): 21 s on one H200.", "single points in r²SCAN, HSE06, DD-PBE0, HISS, with the search for lower states, in our DFT code (180 atoms): 158 s on one H200.", "single points in HSE06, with the search for lower states, in our DFT code (180 atoms): 37 s on one H200."]}